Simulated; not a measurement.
{"formula": "Ba4FeRh2O9", "space_group": "P321", "property": "effective masses", "method": {"name": "r²SCAN+U without spin–orbit coupling or phonons, as the bare bands' conductivity masses, averaged over each edge's carriers at 300 K", "program": "The DFT code and BoltzTraP2 26.3.1"}, "notes": ["A carrier's mass is the harmonic mean over directions.", "The distance to the next band is the least at one k-point, among the states within 0.1 eV of the edge.", "A density-of-states mass is that of one band with both spins which would hold as many carriers.", "The moments are held in their order, which a real crystal may have lost at 300 K. Another order, even of nearly the same energy, can halve or double a heavy mass.", "Values are capped at 50 mₑ. A heavier mass is only rough, and the interpolation's noise can make it far too light.", "These masses can depend strongly on the U, and with the same U two codes differed by a quarter in one of our tests. Real carriers in such a crystal may hop as small polarons, which are left out.", "The remaining notes are on the crystal's structure and ground state.", "r²SCAN+U can choose the wrong magnetic order, or give one to a crystal that really has none."], "caution": "Some of these results are doubtful; see the notes after them.", "structure": {"cell": {"a": 10.147, "c": 8.129}, "sites": [["Ba", "3e", 0.3622, 0, 0], ["Ba", "3f", 0.3299, 0, 0.5], ["Ba", "6g", 0.027, 0.6942, 0.7525], ["Fe", "1a", 0, 0, 0], ["Fe", "2d", "1/3", "2/3", 0.2406], ["Rh", "2c", 0, 0, 0.3388], ["Rh", "2d", "1/3", "2/3", 0.577], ["Rh", "2d", "1/3", "2/3", 0.9002], ["O", "3f", 0.8446, 0, 0.5], ["O", "6g", 0.0079, 0.1539, 0.1772], ["O", "6g", 0.1687, 0.516, 0.7383], ["O", "6g", 0.19, 0.6801, 0.0615], ["O", "6g", 0.1905, 0.6772, 0.4166]], "relaxed_in": "r²SCAN+U (U = 2.5 eV on Fe)", "starting_structure": "a guess, made by putting other elements into another crystal's structure, and relaxing or resizing it with learned potentials"}, "values": {"electron_mass_mₑ": 2.3, "electron_masses_by_direction_mₑ": {"in the ab plane": "over 50", "along c": 0.78}, "electron_density_of_states_mass_mₑ": 6.2, "effective_density_of_conduction_states_at_300_K_per_cm3": 3.8e+20, "conduction_bottom_at": "A", "distance_to_the_next_conduction_band_of_its_spin_eV": 0.01, "distance_to_the_conduction_bottom_of_the_other_spin_eV": 0.01, "hole_mass_mₑ": 8.2, "hole_masses_by_direction_mₑ": {"in the ab plane": "over 50", "along c": 2.8}, "hole_density_of_states_mass_mₑ": 8.8, "effective_density_of_valence_states_at_300_K_per_cm3": 6.6e+20, "valence_top_at": "L", "distance_to_the_next_valence_band_of_its_spin_eV": 0.0, "distance_to_the_valence_top_of_the_other_spin_eV": 0.06}, "ground_state": {"method": "r²SCAN+U", "program": "dft", "energy_above_hull_meV_per_atom": 0, "magnetic_order": "ferrimagnetic", "kind_of_order_is_decided_in_this_method": false}, "notes_on_the_results": {"notes": ["The conduction band comes within 0.02 eV of its bottom at L too.", "Electrons, whose edge lies at A: 280 mₑ in the ab plane and 0.78 along c, with a harmonic mean of 2.34. Their band comes within 0.02 eV of that edge at L, where the gap counts as direct. Their density-of-states mass, that of one band with both spins which would hold as many carriers as all their valleys do, is 6.16 mₑ. At the edge's own wavevector, the next band of its spin lies 0.04 eV higher. Among the states within 0.1 eV of the edge, that vertical distance falls to about 0.01 eV. The other spin's edge lies about 0.01 eV higher.", "Holes, whose edge lies at L: 130 mₑ in the ab plane and 2.84 along c, with a harmonic mean of 8.16. Their density-of-states mass, that of one band with both spins which would hold as many carriers as all their valleys do, is 8.83 mₑ. At the edge's own wavevector, the next band of its spin lies 0.02 eV lower. Among the states within 0.1 eV of the edge, that vertical distance falls to zero. The other spin's edge lies about 0.06 eV lower.", "The gap of these bands, 0.33 eV, is well under HSE06's, 1.41, but HSE06 can overstate the gaps of such compounds, so either may be the nearer.", "The real crystal may be a metal, without these band edges.", "The remaining notes are on the crystal's structure and ground state.", "The magnetic order is undecided, since the lowest states are too close to rank with confidence.", "The crystal has moments on Rh, which has no U, and in our tests on such compounds the gap in r²SCAN+U was typically a third of HSE06's.", "The ground state leaves out spin–orbit coupling, which is strong on Rh, and can change or remove the moments, and with them the order and any gap."], "on_the_method": {"known_error": "We have no test on magnets or on bands as narrow as its holes', whose masses depend strongly on the functional and the U, and whose real carriers often hop as small polarons."}}, "run_times": {"this_property": ["r²SCAN+U single point with band energies, 8 runs (48 atoms, 80 k-points, spin-polarised): from 98 s (bands at 16 k-points) to 7.2 min (bands at 160 k-points) on 16 vCPUs (AMD EPYC), summing to 42 min.", "BoltzTraP2, band interpolation and Boltzmann transport (48 atoms, 24 bands, 355 irreducible k-points): 5 s on 4 vCPUs (Intel Xeon).", "Together these used 11 vCPU-hours."]}}